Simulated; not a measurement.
{"formula": "Nb2Ru5GeB2", "space_group": "P4/mbm", "property": "Mössbauer parameters", "of": {"nucleus": "99Ru"}, "method": {"name": "r²SCAN", "program": "dft", "known_error": "In our tests its isomer shifts missed 11 measured ones by 0.06 mm/s on average, of a range of 1.9."}, "notes": ["The parameters are for atoms at rest. Velocities are for the γ ray of 89.4 keV. The coupling is eQVzz, for the excited level's tabulated quadrupole moment Q of +231 mb (Stone, IAEA, INDC(NDS)-0833, 2021). A site's number counts its element's sites in the structure's order.", "The isomer shift is against Ru metal, from the density at the nucleus by a straight line that is fitted to the measured shifts of 11 sites. Four of those are complex ions, which we calculated in salts of our own choice. We haven't compared this nucleus's calculated couplings with measured ones."], "values": {"sites": {"Ru1": {"isomer_shift_mm_per_s": -0.08, "quadrupole_coupling_mm_per_s": 0.36, "Vzz_1e21_V_per_m2": 4.69, "asymmetry": 0.18, "Vzz_axis": "along c"}, "Ru2": {"isomer_shift_mm_per_s": -0.28, "quadrupole_coupling_mm_per_s": -0.2, "Vzz_1e21_V_per_m2": -2.58, "asymmetry": 0.21, "Vzz_axis": "at right angles to c"}}, "mean_isomer_shift_mm_per_s": -0.24}, "structure": {"cell": {"a": 9.277, "c": 2.959}, "sites": [["Nb", "4g", 0.1766, 0.6766, 0], ["Ru", "2c", 0, 0.5, 0.5], ["Ru", "8j", 0.0684, 0.2141, 0.5], ["Ge", "2a", 0, 0, 0], ["B", "4g", 0.3761, 0.8761, 0]], "relaxed_in": "r²SCAN", "starting_structure": "a calculated one from the Alexandria database"}, "ground_state": {"method": "r²SCAN", "program": "dft", "energy_above_hull_meV_per_atom": 0, "magnetic_order": "none"}, "notes_on_the_results": {"notes": ["By Löwdin's projections, Ru1's d orbitals hold 7.21 electrons, and dxy + dx²−y² − (dxz + dyz)/2 − dz² is +0.07, with z along the axis of Vzz; Ru2's d orbitals hold 7.34 electrons, and dxy + dx²−y² − (dxz + dyz)/2 − dz² is −0.06, with z along the axis of Vzz. These counts move charge from anions to cations, so they compare only between sites with like neighbours, and to about 0.03 electron. A positive imbalance makes Vzz more positive, but uneven p orbitals, which aren't counted, often outweigh it."]}, "run_times": {"this_property": ["r²SCAN single point with electric field gradients, 2 runs (20 atoms): 18 s (352 k-points) and 33 s (700 k-points) on 16 vCPUs (Intel Xeon).", "r²SCAN single point (20 atoms, 352 k-points): 31 s on 16 vCPUs (Intel Xeon).", "Together these used 22 vCPU-minutes."]}}